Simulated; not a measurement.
{"material": "amorphous Zr₀.₉Hf₀.₁O₂ on monolayer MoTe₂", "family": "amorphous insulators on monolayer channels", "design": {"channel": "MoTe2", "host": "Zr", "guest": "Hf", "share": 0.1, "nitrogen": 0}, "what": "one periodic stack of amorphous Zr₀.₉Hf₀.₁O₂ and monolayer MoTe₂, with two interfaces", "formula": "Hf5Mo12Zr41H8O96Te24", "method": "A stack is periodic, with one perfect trigonal prismatic sheet of 12 formula units between the two faces of a film of the insulator. The film was melted and quenched alone by the learned potential PET-MAD, with every mass set to 25 u, and four hydrogens on each face, which extra anions balance (two H₂O in an oxide). Restraints kept it within 21 Å, the anions apart, and each hydrogen on an anion near its face. That potential, with D3's dispersion, laid the sheet on the film and set the stack's height. Then r²SCAN+rVV10 relaxed its atoms for up to about eight steps at Γ, and r²SCAN at one other k-point lined up the sheet and the film's middle by the potentials at their atoms. The insulator's edges are medians over 6 cells of the glass alone, which PET-MAD quenched and r²SCAN relaxed. They are from PBE0 with 1/ε∞ of exact exchange, in one snapshot of PET-MAD's zero-point and 300 K vibrations. The sheet is cut from the 2H crystal, as r²SCAN+rVV10 relaxes that. Its edges are the free sheet's in HSE06, each moved as spin–orbit coupling moves r²SCAN's. The code is our DFT code, but for the crystal, the spin–orbit shifts and the glass's ε∞, which are VASP's.", "check_against_measurements": {"summary": "This method failed its check, against 20 barriers for holes by photoemission on MoS₂ and WS₂ of one or more layers. A change of insulator was 1.31 eV off (root mean square), where 0.5 was allowed and predicting no change gives 1.28. The values were 1.0 eV off, and the worst, one each of TiO₂ and ZnO, 2.5 eV. Three changes of channel on silica were 0.95 eV off, against 0.57. Six conduction edges by internal photoemission were from 0.4 eV too low to 1.4 eV too high. These figures are from before hydrogen was tethered to the anions in the melt. The channel's gap, which the barrier for electrons subtracts, is unchecked, as are the density, the permittivity and the bonds.", "properties": {}}, "caveats": ["The barriers rest on the dipoles of the film's faces, which the potential and the assumed amount of hydrogen set, and the standard errors leave that out. The potential feels no long-range field, and nothing keeps a film unpolarised. So a stack's barriers are for the film's middle, between faces whose own can differ by 2 eV. An insulator that is grown on a sheet may meet it quite differently, and its screening of the sheet's gap isn't included.", "A stack has a gap if r²SCAN gives it over 0.3 eV at its one k-point. The others are averaged in, and the mean is unsound if they are the majority.", "By our own rule, a cell is partly crystallised if its cations' strongest Bragg peak is over half a perfect crystal's. Glassy ones have 0.15 to 0.4 of it, and some lie between.", "The hybrid's gaps of these glasses can miss those of real films by about 2 eV either way. Silica's is 9.9 eV against a measured 8.9 (Afanas'ev and Stesmans, 2000).", "The quick quench leaves defects in some films, such as molecules of water, or silicon with under four anions."], "this_stack": {"electron_barrier_ev": 1.556, "hole_barrier_ev": 2.646, "r2scan_gap_at_one_k_point_ev": 1.469}, "mean_of_all_stacks": {"electron_barrier_ev": 1.371, "hole_barrier_ev": 2.832, "percent_with_a_gap": 100.0}, "partly_crystallised": false, "strongest_bragg_peak_of_the_cations": 0.299, "closest_pair_across_without_hydrogen": {"atoms": "Te–O", "angstrom": 3.02}, "hydrogens_on_no_anion": 0, "oxygens_with_two_or_more_hydrogens": 2, "quench_ps": 13.8, "structure_from_learned_potential": {"lattice_angstrom": [[12.271, 0.0, 0.0], [-6.135, 10.627, 0.0], [0.0, 0.0, 23.415]], "sites_fractional": [["Mo", 0.1603, 0.6364, 0.07], ["Te", 0.8285, 0.3063, 0.9947], ["Te", 0.8337, 0.3074, 0.1448], ["Mo", 0.3284, 0.9699, 0.0738], ["Te", 0.9945, 0.6399, 0.9938], ["Te", 0.9962, 0.638, 0.1482], ["Mo", 0.1639, 0.1378, 0.0728], ["Te", 0.8295, 0.8062, 0.9965], ["Te", 0.8301, 0.8058, 0.15], ["Mo", 0.3295, 0.4714, 0.0707], ["Te", 0.9978, 0.1354, 0.9951], ["Te", 0.9981, 0.141, 0.1488], ["Mo", 0.4989, 0.8058, 0.0711], ["Te", 0.1633, 0.4719, 0.9922], ["Te", 0.1626, 0.4716, 0.1467], ["Mo", 0.4966, 0.3052, 0.0734], ["Te", 0.1638, 0.9709, 0.9963], ["Te", 0.1619, 0.9702, 0.1499], ["Mo", 0.6639, 0.6389, 0.0729], ["Te", 0.3303, 0.3028, 0.9955], ["Te", 0.3293, 0.3063, 0.1491], ["Mo", 0.8309, 0.9727, 0.073], ["Te", 0.4983, 0.6385, 0.9948], ["Te", 0.4951, 0.6375, 0.1481], ["Mo", 0.664, 0.1374, 0.0722], ["Te", 0.33, 0.8058, 0.9954], ["Te", 0.3286, 0.7994, 0.1465], ["Mo", 0.8299, 0.4743, 0.0714], ["Te", 0.4951, 0.1348, 0.9989], ["Te", 0.4978, 0.1384, 0.1498], ["Mo", 0.9957, 0.8048, 0.0725], ["Te", 0.6621, 0.4718, 0.9958], ["Te", 0.6636, 0.4722, 0.15], ["Mo", 0.9989, 0.3054, 0.0694], ["Te", 0.6665, 0.9735, 0.9943], ["Te", 0.6633, 0.9716, 0.1492], ["O", 0.7899, 0.4411, 0.6758], ["Hf", 0.924, 0.6021, 0.4621], ["O", 0.0822, 0.5773, 0.3505], ["O", 0.1132, 0.2336, 0.3627], ["O", 0.3615, 0.659, 0.4637], ["O", 0.3404, 0.0635, 0.3565], ["O", 0.5014, 0.6157, 0.7801], ["O", 0.508, 0.4442, 0.8667], ["O", 0.5316, 0.0652, 0.542], ["O", 0.9084, 0.678, 0.7671], ["O", 0.6104, 0.6415, 0.6553], ["O", 0.5713, 0.1549, 0.3398], ["O", 0.4638, 0.3786, 0.2859], ["O", 0.5267, 0.5569, 0.3884], ["Zr", 0.2741, 0.2733, 0.3085], ["Zr", 0.6503, 0.0634, 0.4761], ["O", 0.7918, 0.2357, 0.5248], ["O", 0.9099, 0.3476, 0.7717], ["O", 0.02, 0.7795, 0.287], ["O", 0.8681, 0.2482, 0.6694], ["Zr", 0.5307, 0.1584, 0.6301], ["O", 0.1026, 0.8412, 0.8273], ["Zr", 0.3081, 0.5506, 0.7472], ["Zr", 0.4793, 0.8652, 0.6467], ["Zr", 0.5169, 0.7124, 0.415], ["O", 0.5673, 0.4972, 0.5666], ["Zr", 0.42, 0.9431, 0.3532], ["O", 0.678, 0.1039, 0.8078], ["O", 0.1062, 0.1927, 0.695], ["O", 0.8261, 0.6968, 0.8762], ["O", 0.1634, 0.1691, 0.4936], ["O", 0.1031, 0.5275, 0.586], ["O", 0.4119, 0.6994, 0.6949], ["O", 0.1809, 0.4411, 0.5083], ["Zr", 0.2271, 0.9902, 0.7756], ["Zr", 0.2039, 0.3357, 0.439], ["Zr", 0.1958, 0.4059, 0.5946], ["Zr", 0.6209, 0.7412, 0.7243], ["Zr", 0.2501, 0.6563, 0.5341], ["O", 0.9608, 0.7776, 0.4914], ["O", 0.1508, 0.9324, 0.5484], ["O", 0.6013, 0.1758, 0.7164], ["O", 0.7552, 0.1121, 0.4011], ["Zr", 0.2162, 0.9201, 0.6371], ["O", 0.3591, 0.4089, 0.7334], ["O", 0.4075, 0.2359, 0.7701], ["Zr", 0.9888, 0.3854, 0.5043], ["Zr", 0.0961, 0.9796, 0.4685], ["Zr", 0.0916, 0.4162, 0.3163], ["O", 0.8449, 0.0225, 0.6505], ["O", 0.5847, 0.3843, 0.3984], ["Zr", 0.9466, 0.5903, 0.3065], ["Zr", 0.5521, 0.4831, 0.4683], ["O", 0.9261, 0.2766, 0.3433], ["Zr", 0.5161, 0.4303, 0.7808], ["O", 0.8926, 0.4798, 0.5412], ["O", 0.2062, 0.6119, 0.7968], ["O", 0.217, 0.4854, 0.3861], ["O", 0.0755, 0.9284, 0.3852], ["O", 0.6516, 0.3247, 0.5909], ["O", 0.7521, 0.664, 0.3028], ["Zr", 0.8718, 0.8095, 0.3523], ["O", 0.762, 0.2497, 0.2698], ["O", 0.3042, 0.08, 0.4705], ["O", 0.8909, 0.9774, 0.3322], ["Zr", 0.2323, 0.6708, 0.4042], ["O", 0.4887, 0.308, 0.6616], ["Zr", 0.3507, 0.9622, 0.5147], ["Zr", 0.0264, 0.2998, 0.7187], ["Zr", 0.9161, 0.8282, 0.8147], ["O", 0.665, 0.5264, 0.7302], ["Zr", 0.9665, 0.0031, 0.7011], ["O", 0.4041, 0.9781, 0.6637], ["O", 0.3846, 0.023, 0.8136], ["O", 0.2446, 0.0655, 0.6937], ["O", 0.6106, 0.8827, 0.4529], ["Hf", 0.311, 0.2508, 0.6891], ["O", 0.9467, 0.2543, 0.877], ["O", 0.3486, 0.9476, 0.2691], ["O", 0.4232, 0.7747, 0.3616], ["O", 0.2057, 0.3773, 0.2713], ["O", 0.2786, 0.2959, 0.6067], ["Zr", 0.7615, 0.8647, 0.4874], ["O", 0.1899, 0.8428, 0.7228], ["O", 0.4622, 0.9999, 0.4361], ["O", 0.3191, 0.8216, 0.5841], ["O", 0.015, 0.5692, 0.7122], ["O", 0.3528, 0.5833, 0.5819], ["Zr", 0.3289, 0.2291, 0.5341], ["O", 0.0574, 0.9974, 0.7757], ["O", 0.9824, 0.4634, 0.2624], ["Zr", 0.9596, 0.5516, 0.6284], ["O", 0.3651, 0.3967, 0.4931], ["O", 0.8094, 0.8374, 0.7441], ["O", 0.7723, 0.0219, 0.5238], ["Zr", 0.8329, 0.0916, 0.8407], ["O", 0.6159, 0.9072, 0.7153], ["O", 0.9632, 0.5427, 0.8324], ["O", 0.738, 0.5229, 0.4816], ["O", 0.8656, 0.4086, 0.4356], ["O", 0.3302, 0.2759, 0.3929], ["O", 0.7664, 0.4399, 0.322], ["Zr", 0.542, 0.652, 0.5776], ["O", 0.1429, 0.3811, 0.7878], ["O", 0.3581, 0.1016, 0.5876], ["Zr", 0.4543, 0.1969, 0.4114], ["O", 0.0075, 0.2623, 0.4518], ["Zr", 0.7071, 0.3475, 0.5098], ["Zr", 0.0936, 0.6929, 0.7787], ["O", 0.8295, 0.6168, 0.6093], ["O", 0.7856, 0.8022, 0.5621], ["Zr", 0.8316, 0.1354, 0.5933], ["Zr", 0.7235, 0.1034, 0.7169], ["O", 0.6617, 0.3678, 0.8017], ["O", 0.2387, 0.8239, 0.3637], ["Zr", 0.7665, 0.285, 0.3696], ["O", 0.7352, 0.7789, 0.4072], ["O", 0.9146, 0.6573, 0.3849], ["Zr", 0.1783, 0.9431, 0.3127], ["Hf", 0.6524, 0.4803, 0.6407], ["O", 0.0892, 0.58, 0.4718], ["Zr", 0.6168, 0.4905, 0.3286], ["O", 0.1949, 0.0998, 0.2784], ["O", 0.8526, 0.9464, 0.8546], ["Zr", 0.928, 0.1203, 0.3856], ["O", 0.6396, 0.2218, 0.4415], ["Hf", 0.5488, 0.176, 0.7976], ["O", 0.2597, 0.7941, 0.4767], ["Zr", 0.9407, 0.7909, 0.5801], ["O", 0.5611, 0.8241, 0.5864], ["O", 0.1812, 0.4479, 0.679], ["O", 0.0237, 0.9196, 0.6445], ["O", 0.5845, 0.6663, 0.4915], ["O", 0.0103, 0.277, 0.5767], ["Hf", 0.8224, 0.4881, 0.758], ["O", 0.9357, 0.9919, 0.4533], ["O", 0.5056, 0.2336, 0.8815], ["Zr", 0.0295, 0.4222, 0.835], ["O", 0.5041, 0.294, 0.4961], ["O", 0.0705, 0.7363, 0.6158], ["O", 0.6466, 0.0695, 0.6334], ["O", 0.8896, 0.1142, 0.7586], ["H", 0.5592, 0.1762, 0.3015], ["H", 0.336, 0.8836, 0.2414], ["H", 0.7825, 0.1845, 0.2625], ["H", 0.8435, 0.3304, 0.2615], ["H", 0.8475, 0.6311, 0.8765], ["H", 0.4208, 0.1742, 0.8928], ["H", 0.5146, 0.32, 0.8822], ["H", 0.5652, 0.5234, 0.8845]]}, "structure_after_r2scan": {"lattice_angstrom": [[12.271, 0.0, 0.0], [-6.135, 10.627, 0.0], [0.0, 0.0, 23.415]], "sites_fractional": [["Mo", 0.1844, 0.6327, 0.0681], ["Te", 0.8691, 0.3186, 0.0001], ["Te", 0.8713, 0.3155, 0.1386], ["Mo", 0.3666, 0.9939, 0.071], ["Te", 0.0313, 0.648, 0.989], ["Te", 0.0356, 0.6502, 0.1493], ["Mo", 0.1854, 0.1325, 0.0711], ["Te", 0.8666, 0.8152, 0.9996], ["Te", 0.8679, 0.8156, 0.1406], ["Mo", 0.3676, 0.4971, 0.0691], ["Te", 0.0362, 0.1466, 0.9898], ["Te", 0.0341, 0.1495, 0.1506], ["Mo", 0.5502, 0.8144, 0.0696], ["Te", 0.2006, 0.4815, 0.9878], ["Te", 0.2006, 0.4833, 0.1484], ["Mo", 0.5478, 0.3138, 0.072], ["Te", 0.2021, 0.9823, 0.9902], ["Te", 0.1984, 0.9786, 0.15], ["Mo", 0.6863, 0.6333, 0.0706], ["Te", 0.3664, 0.313, 0.0013], ["Te", 0.3652, 0.3151, 0.1414], ["Mo", 0.8684, 0.9972, 0.0699], ["Te", 0.5364, 0.6486, 0.9895], ["Te", 0.5334, 0.6472, 0.1501], ["Mo", 0.6883, 0.1336, 0.0708], ["Te", 0.3682, 0.8149, 0.999], ["Te", 0.3664, 0.8111, 0.1388], ["Mo", 0.8678, 0.4973, 0.0708], ["Te", 0.5357, 0.1461, 0.9932], ["Te", 0.5338, 0.1461, 0.1511], ["Mo", 0.0476, 0.8145, 0.0692], ["Te", 0.6993, 0.479, 0.9916], ["Te", 0.7013, 0.4817, 0.1516], ["Mo", 0.0513, 0.3153, 0.0686], ["Te", 0.7024, 0.9833, 0.9897], ["Te", 0.7018, 0.9809, 0.1503], ["O", 0.7815, 0.4365, 0.6743], ["Hf", 0.915, 0.5999, 0.4642], ["O", 0.0731, 0.5782, 0.3512], ["O", 0.1068, 0.2256, 0.366], ["O", 0.3512, 0.6567, 0.4645], ["O", 0.3328, 0.0615, 0.3578], ["O", 0.5024, 0.6245, 0.7766], ["O", 0.5179, 0.4633, 0.8698], ["O", 0.5257, 0.0625, 0.543], ["O", 0.9, 0.6668, 0.7608], ["O", 0.6064, 0.64, 0.6552], ["O", 0.5636, 0.1525, 0.3403], ["O", 0.4565, 0.3749, 0.2888], ["O", 0.5188, 0.555, 0.3899], ["Zr", 0.2664, 0.2714, 0.3099], ["Zr", 0.6429, 0.0609, 0.4759], ["O", 0.7835, 0.2328, 0.5245], ["O", 0.8663, 0.3202, 0.7726], ["O", 0.0138, 0.7803, 0.2881], ["O", 0.8654, 0.2493, 0.6697], ["Zr", 0.5195, 0.1604, 0.6316], ["O", 0.0845, 0.8212, 0.8262], ["Zr", 0.3103, 0.5637, 0.743], ["Zr", 0.4809, 0.8756, 0.645], ["Zr", 0.5067, 0.7092, 0.4159], ["O", 0.5579, 0.4962, 0.5664], ["Zr", 0.4135, 0.9414, 0.3534], ["O", 0.6538, 0.0929, 0.8085], ["O", 0.0988, 0.195, 0.7015], ["O", 0.7954, 0.6667, 0.868], ["O", 0.1543, 0.1669, 0.4952], ["O", 0.0974, 0.5273, 0.587], ["O", 0.42, 0.7049, 0.6889], ["O", 0.1719, 0.4395, 0.5084], ["Zr", 0.206, 0.9744, 0.7773], ["Zr", 0.1956, 0.3344, 0.44], ["Zr", 0.1895, 0.4049, 0.5939], ["Zr", 0.6175, 0.7502, 0.7208], ["Zr", 0.2415, 0.6557, 0.5347], ["O", 0.9529, 0.7737, 0.4931], ["O", 0.1364, 0.9326, 0.5509], ["O", 0.5895, 0.183, 0.7181], ["O", 0.7481, 0.1108, 0.4012], ["Zr", 0.207, 0.9206, 0.6384], ["O", 0.3476, 0.4097, 0.7394], ["O", 0.4132, 0.2521, 0.7687], ["Zr", 0.9803, 0.3826, 0.5044], ["Zr", 0.0877, 0.9774, 0.4697], ["Zr", 0.0824, 0.42, 0.3152], ["O", 0.8475, 0.0214, 0.6459], ["O", 0.5756, 0.3827, 0.4006], ["Zr", 0.9341, 0.5911, 0.3075], ["Zr", 0.5422, 0.4798, 0.4705], ["O", 0.9211, 0.2766, 0.3432], ["Zr", 0.514, 0.4433, 0.7841], ["O", 0.8843, 0.4757, 0.5422], ["O", 0.2333, 0.6477, 0.7852], ["O", 0.2057, 0.4825, 0.3867], ["O", 0.0681, 0.9254, 0.3861], ["O", 0.6433, 0.3227, 0.5909], ["O", 0.754, 0.6587, 0.3051], ["Zr", 0.867, 0.8096, 0.3545], ["O", 0.7527, 0.2501, 0.2683], ["O", 0.2946, 0.0769, 0.4718], ["O", 0.8831, 0.9751, 0.3333], ["Zr", 0.222, 0.6697, 0.4048], ["O", 0.4751, 0.3049, 0.6579], ["Zr", 0.3452, 0.9612, 0.5156], ["Zr", 0.0202, 0.3036, 0.7197], ["Zr", 0.8995, 0.8079, 0.8114], ["O", 0.6549, 0.5154, 0.7291], ["Zr", 0.9584, 0.003, 0.7029], ["O", 0.3968, 0.9786, 0.6651], ["O", 0.3669, 0.0306, 0.816], ["O", 0.2374, 0.0668, 0.6975], ["O", 0.6036, 0.8808, 0.4525], ["Hf", 0.3047, 0.2533, 0.694], ["O", 0.906, 0.2147, 0.8787], ["O", 0.3418, 0.9448, 0.2695], ["O", 0.4141, 0.7726, 0.3628], ["O", 0.1963, 0.3736, 0.2742], ["O", 0.2662, 0.2909, 0.6098], ["Zr", 0.7528, 0.8622, 0.4879], ["O", 0.1762, 0.8355, 0.7213], ["O", 0.4546, 0.997, 0.437], ["O", 0.3148, 0.8233, 0.5839], ["O", 0.0063, 0.5461, 0.7123], ["O", 0.3456, 0.5815, 0.5814], ["Zr", 0.3183, 0.2266, 0.5366], ["O", 0.0421, 0.9864, 0.7787], ["O", 0.9723, 0.4667, 0.2631], ["Zr", 0.9517, 0.5474, 0.6284], ["O", 0.3546, 0.3935, 0.4957], ["O", 0.8047, 0.8325, 0.7397], ["O", 0.7657, 0.0207, 0.5236], ["Zr", 0.7971, 0.0571, 0.8389], ["O", 0.6154, 0.9179, 0.715], ["O", 0.9558, 0.5323, 0.8307], ["O", 0.7287, 0.5189, 0.4828], ["O", 0.8571, 0.4058, 0.4364], ["O", 0.3244, 0.2757, 0.3952], ["O", 0.7571, 0.436, 0.3252], ["Zr", 0.5355, 0.6528, 0.5787], ["O", 0.1143, 0.3915, 0.7922], ["O", 0.3474, 0.0952, 0.5875], ["Zr", 0.4446, 0.1952, 0.4126], ["O", 0.9987, 0.2593, 0.4524], ["Zr", 0.6978, 0.3431, 0.5099], ["Zr", 0.0873, 0.6793, 0.7755], ["O", 0.8218, 0.6136, 0.6092], ["O", 0.7767, 0.7983, 0.5625], ["Zr", 0.8242, 0.1344, 0.5936], ["Zr", 0.7162, 0.1178, 0.7201], ["O", 0.6577, 0.3688, 0.8073], ["O", 0.232, 0.8237, 0.3648], ["Zr", 0.7595, 0.2828, 0.3697], ["O", 0.7266, 0.7751, 0.4078], ["O", 0.9097, 0.657, 0.3873], ["Zr", 0.1717, 0.9423, 0.3128], ["Hf", 0.6448, 0.4783, 0.64], ["O", 0.0803, 0.5783, 0.4726], ["Zr", 0.6091, 0.4883, 0.3308], ["O", 0.1878, 0.0987, 0.2793], ["O", 0.8209, 0.9141, 0.85], ["Zr", 0.9216, 0.1191, 0.3859], ["O", 0.6309, 0.2194, 0.4413], ["Hf", 0.5342, 0.1801, 0.7996], ["O", 0.249, 0.7931, 0.4777], ["Zr", 0.9334, 0.7903, 0.5823], ["O", 0.5576, 0.8267, 0.5845], ["O", 0.1771, 0.4463, 0.6795], ["O", 0.0174, 0.917, 0.6479], ["O", 0.5753, 0.6645, 0.4924], ["O", 0.0023, 0.2768, 0.5768], ["Hf", 0.8097, 0.4771, 0.7572], ["O", 0.9273, 0.9872, 0.4534], ["O", 0.4862, 0.2391, 0.8825], ["Zr", 0.9776, 0.3827, 0.8397], ["O", 0.4941, 0.2903, 0.4979], ["O", 0.0628, 0.7335, 0.6165], ["O", 0.6421, 0.0757, 0.6357], ["O", 0.8742, 0.1071, 0.7595], ["H", 0.5519, 0.1724, 0.3015], ["H", 0.3303, 0.8829, 0.2409], ["H", 0.7726, 0.1857, 0.258], ["H", 0.832, 0.3311, 0.259], ["H", 0.8252, 0.6086, 0.8748], ["H", 0.3997, 0.1845, 0.8935], ["H", 0.5035, 0.3286, 0.8842], ["H", 0.5965, 0.5328, 0.8838]]}, "definitions": "The barrier for holes is the channel's valence edge less the insulator's, and that for electrons is the insulator's conduction edge less the channel's. By our own rule, the glass's valence edge passes over one filled level for every 20 anions, which in oxides usually puts it 0.2 to 0.7 eV under the highest, and with nitrogen can put it further. Its conduction edge passes over up to as many empty levels that are spread over fewer than ten atoms.", "run_times": ["r²SCAN and HSE06 on the channel in our DFT code, 2 runs (3 to 12 atoms): 17 to 235 s each on 16 vCPUs (AMD EPYC, Intel Xeon).", "melt, quench and vibrations of the glass with PET-MAD, 6 runs (99 atoms): 2,124 to 2,845 s each on 4 vCPUs (AMD EPYC).", "r²SCAN relaxation of the glass in our DFT code, 6 runs (99 atoms): 138 to 307 s each on 16 vCPUs (AMD EPYC).", "levels of the glass in our DFT code, once with HSE06 and twice with dielectric-dependent PBE0, 6 runs (99 atoms): 221 to 571 s each on 16 vCPUs (AMD EPYC, Intel Xeon).", "melt and quench of the film with PET-MAD, 16 runs (150 atoms): 2,402 to 4,695 s each on 4 vCPUs (AMD EPYC).", "relaxation of the sheet on the film with PET-MAD and D3, 16 runs (186 atoms): 472 to 1,298 s each on 4 vCPUs (AMD EPYC).", "r²SCAN+rVV10 relaxation of the stack in our DFT code, 16 runs (186 atoms): 109 to 322 s each on 16 vCPUs (AMD EPYC, Intel Xeon)."]}